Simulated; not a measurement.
{"step": "SiCl3N(CH3)2* → SiCl2N(CH3)2* + Cl*", "face": "HfSi(210)", "about": "Part of a network of reactions for the thermal atomic layer deposition of HfSi on itself. The slab was cut from the crystal at rev-vdW-DF2's lattice (a = 6.878, b = 3.778, c = 5.234 Å), and is 6.0 Å thick, with its lowest 42% of atoms held and Si outermost. In rev-vdW-DF2 it had the lowest surface energy of 39 endings of 9 low-index faces that aren't polar, each in its smallest cell, at chemical potentials midway between those of the film's equilibria with its two neighbouring solids. In rev-vdW-DF2's tests of this slab with Cl, CO and an adatom, a finer k-mesh than the energies' moved an energy of adsorption by up to 0.004 eV (0.2%), a wider cell (where the site was the same) by 0.009 eV (0.5%), and more held layers by 0.07 eV (4.1%), where the percentages are of those energies' mean size.", "method": "Plane-wave PAW DFT in our DFT code. rev-vdW-DF2 made the structures and vibrations, from starts that learned potentials proposed, and r²SCAN+rVV10, optB88-vdW and RPBE are single points on those structures. optB88-vdW is close kin to rev-vdW-DF2, so their agreement shows little, and RPBE has no dispersion, so it binds large fragments too weakly. A star marks what is adsorbed. Each fragment is alone in its cell on a clean face, where a film that grows is crowded and rough. Energies are electronic, with no zero-point energy unless they say so. The slab is Hf24Si24, with its lowest 20 atoms held, in a cell of 1.07 nm² by 25 Å, with a dipole correction. Its k-mesh is 2×2 shifted for structures and 3×3 for energies, which are extrapolated from a Gaussian smearing of 0.2 eV. Each energy had a search for lower electronic states. rev-vdW-DF2's also tested for a magnet, and the other methods have spin only where it found one. Wavenumbers are with the slab held still, so by the reduced mass the stretch of a bond to one of its atoms is too low, by up to about half where that atom is much the lighter. Reactants and products are each at their lowest found, and apart, from runs that aren't among those timed here. For a metal complex that any cycle doses, a whole silane, H2, O2, O3 and N2O, that is only among the forms in which it lands from the gas. Free molecules and solids were relaxed in rev-vdW-DF2 too, in cells and meshes of their own, and each method has one cutoff for them and the slab. Atoms count as bonded within 1.22 times the sum of their covalent radii plus 0.1 Å, and hollows of different stacking aren't told apart.", "search": "The learned potential PET-MAD began 18 scans and 40 guesses with the bonds half made, and refined the lowest, which it also tried at 24 other places. Another learned potential climbed from 32 copies of the lowest tops. DFT tried 2 of the lowest paths, and a lower one may exist. Moves between sites and conformers are taken to be faster than the step. One calculator jumped between all these structures, which is the likely cause of any warning on its trajectory's energy.", "known_errors": ["Against 15 barriers of small molecules on Ru, Rh, Ir and NiAl, derived from measurements (three are those of functionals that match molecular beams, one of them RPBE), the mean absolute error was 0.41 eV (46% of the mean size) in rev-vdW-DF2, 0.50 (55%) in r²SCAN+rVV10, 0.35 (39%) in optB88-vdW and 0.16 (18%) in RPBE. On average rev-vdW-DF2 put the 7 from the gas 0.56 eV (77%) too low, the 5 splittings on the surface 0.29 eV (31%) too low and the 3 recombinations 0.28 eV (22%) too high. In rev-vdW-DF2, 29 differences between them of over 0.2 eV (0.87 on average) were 58% off, and 86% had the right sign. So rev-vdW-DF2 missed our pass mark (0.2 eV and 25%, with differences under 50% off and 85% right in sign). RPBE met it. Trends between faces are barely tested. No measured case had a halogen, a precursor or a large ligand, or was on Mo or a silicide.", "A random 162 steps were searched again on PET-MAD alone, about three times as hard and from another seed. In rev-vdW-DF2 its top was over 0.1 eV lower (about 14% of a typical barrier) in 24, and that much higher in 11. Only 10 of the lower ones were converged saddles that lead to the products, and those were at most 0.5 eV lower.", "As a test of the program alone, VASP made r²SCAN+rVV10 single points on the same structures for 1099 steps of smaller fragments without spin. Its barriers differed from our DFT code's by a mean 0.004 eV (0.6% of their mean size), and by at most 0.03."], "outcome": "The top is a saddle that was converged on DFT's forces, with a negative curvature along its mode. DFT relaxations from its two sides gave the structures before and after it. Those could stop at 0.05 eV/Å, so either may be a shelf and no true minimum.", "top_above_the_reactants_eV": {"rev-vdW-DF2": 0.11, "r²SCAN+rVV10": 0.18, "optB88-vdW": 0.14, "RPBE": 0.24, "range": "0.13 eV, 78% of their mean size (0.07 eV without RPBE)"}, "top_above_the_free_molecule_eV": {"rev-vdW-DF2": -0.81, "r²SCAN+rVV10": -0.82, "optB88-vdW": -0.89, "RPBE": 0.67, "range": "1.56 eV, 196% of their mean size (0.08 eV without RPBE)", "signs": "differ, but only by RPBE's"}, "reaction_energy_eV": {"rev-vdW-DF2": -1.99, "r²SCAN+rVV10": -1.88, "optB88-vdW": -2.01, "RPBE": -1.77, "range": "0.24 eV, 13% of their mean size (0.13 eV without RPBE)", "signs": "agree"}, "rates": {"about": "By transition-state theory, at kT/h over the highest in free energy of the top and the two sides, with no tunnelling, diffusion or count of equivalent paths. Where two fragments meet, a constant is per site, and is to be multiplied by both coverages. The adsorbate's atoms vibrate harmonically on a rigid slab, with imaginary modes and those under 50 cm⁻¹ raised to that, which understates the entropy of what is loosely bound.", "°C": [200, 300, 400], "forward": {"rev-vdW-DF2_zero_point_change_to_the_top_eV": -0.01, "rev-vdW-DF2_prefactor_over_the_top_at_300_°C_per_s": "1.4e+12", "log10_rate_constant_per_s": {"rev-vdW-DF2": [11.1, 11.3, 11.4], "r²SCAN+rVV10": [10.4, 10.7, 10.9], "optB88-vdW": [10.8, 11.0, 11.2], "RPBE": [9.7, 10.1, 10.4], "range": [1.4, 1.2, 1.0], "range_without_RPBE": [0.7, 0.6, 0.5]}}, "backward": {"rev-vdW-DF2_zero_point_change_to_the_top_eV": 0.03, "rev-vdW-DF2_prefactor_over_the_top_at_300_°C_per_s": "8.0e+11", "log10_rate_constant_per_s": {"rev-vdW-DF2": [-10.8, -6.9, -4.1], "r²SCAN+rVV10": [-10.3, -6.4, -3.7], "optB88-vdW": [-11.2, -7.2, -4.4], "RPBE": [-9.9, -6.1, -3.4], "range": [1.3, 1.1, 1.0], "range_without_RPBE": [0.9, 0.8, 0.7]}}, "from_the_gas": {"about": "Of an ideal gas that is trapped at every collision, and then either leaves or takes this step, on 15 sites a nm².", "collisions_per_site_and_s_at_10_Pa": [6000.0, 5500.0, 5100.0], "log10_chance_per_collision": {"rev-vdW-DF2": [0.0, -0.2, -0.7], "r²SCAN+rVV10": [0.0, -0.2, -0.6], "optB88-vdW": [0.0, 0.0, -0.3], "RPBE": [-14.1, -12.7, -11.6], "range": [14.1, 12.7, 11.3], "range_without_RPBE": [0.0, 0.2, 0.4]}}}, "in_rev-vdW-DF2": {"apart": {"SiCl3N(CH3)2*": "N to 1 Hf; Cl to 1 Hf", "SiCl2N(CH3)2*": "N to 1 Hf; Si to 2 Hf; Cl to 1 Hf", "Cl*": "Cl to 1 Hf"}, "along_the_path": {"before": {"eV_against_the_top_on_the_structures_mesh": -0.07, "parting_Si10–Cl11_Å": 2.05, "bonded": "N to 1 Hf"}, "top": {"eV_against_the_top_on_the_structures_mesh": 0.0, "parting_Si10–Cl11_Å": 2.12, "bonded": "N to 1 Hf; Cl to 1 Hf"}, "after": {"eV_against_the_top_on_the_structures_mesh": -1.02, "parting_Si10–Cl11_Å": 3.57, "bonded": "N to 1 Hf; Si to 1 Hf and 1 Si; Cl to 2 Hf; Cl to 1 Hf"}}, "at_the_top": {"bonds_to_the_slab_Å": {"N5–Hf(s)": [2.44], "Cl11–Hf(s)": [2.86]}, "own_bonds_Å": {"C1–N5": 1.5, "N5–C6": 1.5, "N5–Si10": 1.81, "Si10–Cl11": 2.12, "Si10–Cl12": 2.08, "Si10–Cl13": 2.11}, "bader_charge_e": -0.3, "bader_charges_e": {"C1": 0.26, "N5": -1.43, "C6": 0.25, "Si10": 2.67, "Cl11": -0.77, "Cl12": -0.73, "Cl13": -0.73}, "work_function_eV": {"clean": 4.4, "with_it": 4.27}, "d_band_centre_of_the_bonded_atoms_when_clean_eV": 1.42, "largest_move_of_a_slab_atom_Å": 0.19, "wavenumbers_cm-1": "60i 41 48 59 90 94 126 155 194 197 222 229 277 285 304 313 403 426 481 544 635 853 976 1073 1080 1137 1199 1381 1406 1421 1429 1437 1445 2923 2926 2997 3002 3031 3034", "structure_Å": "C1 0.00 0.00 2.65; H2 0.79 0.62 2.20; H3 0.06 0.06 3.74; H4 -0.97 0.38 2.31; N5 0.20 -1.41 2.18; C6 1.46 -1.93 2.81; H7 1.35 -2.00 3.90; H8 2.27 -1.23 2.57; H9 1.71 -2.92 2.39; Si10 -1.17 -2.47 2.69; Cl11 -3.04 -1.73 2.04; Cl12 -0.69 -4.46 3.06; Cl13 -1.46 -1.93 4.71; Hf(s) 0.35 -1.45 -0.25; Hf(s) -2.97 -1.65 -0.82"}}, "notes": ["SiCl3N(CH3)2* is taken as it lands from the gas, with no full bond from its Si to the slab. A form with one may be much lower, and may be the one in which it lands on another face.", "In RPBE the reactant lies above the free molecule at this structure, so that method's rates here mean little."], "run_times": ["a search for a fragment's poses with the learned potential PET-MAD (61 atoms): 546 s on 16 vCPUs (AMD EPYC).", "a search for a step's saddles with the learned potential PET-MAD (61 atoms): 981 s on 16 vCPUs (Intel Xeon).", "rev-vdW-DF2 search for a saddle and its ends in our DFT code, with the learned potential PET-MAD choosing the steps (61 atoms): 704 s on 16 vCPUs (AMD EPYC).", "rev-vdW-DF2 relaxation of a slab in our DFT code (48 atoms): 69 s on 16 vCPUs (Intel Xeon).", "rev-vdW-DF2 single point on a slab in our DFT code, with a search for lower electronic states, 3 runs (48 to 61 atoms): 46 to 455 s each on 16 vCPUs (AMD EPYC, Intel Xeon).", "r²SCAN+rVV10 single point on a slab in our DFT code, with a search for lower electronic states, 2 runs (48 to 61 atoms): 94 to 452 s each on 16 vCPUs (AMD EPYC, Intel Xeon).", "optB88-vdW single point on a slab in our DFT code, with a search for lower electronic states, 2 runs (48 to 61 atoms): 52 to 55 s each on 16 vCPUs (Intel Xeon).", "RPBE single point on a slab in our DFT code, with a search for lower electronic states, 2 runs (48 to 61 atoms): 33 to 34 s each on 16 vCPUs (AMD EPYC).", "searches for saddles and their ends with a learned potential, and not DFT (61 atoms): 19 s on one shared H100.", "rev-vdW-DF2 force constants of an adsorbate by finite differences in our DFT code, 3 runs (61 atoms): 391 to 1,974 s each on 16 vCPUs (Intel Xeon)."]}